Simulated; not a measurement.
{"formula": "Fe2Sc2O7", "space_group": "Fd-3m", "property": "magnetic ordering temperature, exchange couplings and magnons", "method": {"name": "r²SCAN linear response, with a classical Monte Carlo", "program": "The DFT code and UppASD 6.0.2"}, "notes": ["These values belong to the calculated collinear order, which may well not be the real one, and another order would have others.", "The spins are turned slightly, with all the electrons free to relax, and the energy is mapped on E = −Σ J e·e over pairs of unit vectors, so a positive J favours parallel spins.", "The response leaves out the U with which the crystal was relaxed.", "The model leaves out anisotropy, which can hold a collinear order against a small gain.", "The Curie–Weiss temperature is much rougher than an ordering temperature, and can have the wrong sign where couplings compete.", "A coupling's neighbours are the number of such pairs that an atom of its first site has, on average.", "An element's sites are numbered as they come in the structure.", "The remaining notes are on the crystal's structure and ground state.", "r²SCAN+U can choose the wrong magnetic order, or give one to a crystal that really has none."], "caution": "Some of these results are doubtful; see the notes after them.", "structure": {"origin_choice": 2, "cell": {"a": 9.692}, "sites": [["Fe", "16c", 0, 0, 0], ["Sc", "16d", 0.5, 0.5, 0.5], ["O", "8b", 0.375, 0.375, 0.375], ["O", "48f", 0.3383, 0.125, 0.125]], "relaxed_in": "r²SCAN+U (U = 2.5 eV on Fe)", "starting_structure": "a guess, made by putting other elements into another crystal's structure, and relaxing or resizing it with learned potentials"}, "values": {"curie_temperature_K": null, "mean_field_temperature_K": null, "curie_weiss_temperature_K": -183, "model_keeps_the_order": false, "magnon_bandwidth_meV": null, "mean_spins_with_what_they_induce_μB": {"Fe": 4.0}, "chief_couplings": [{"pair": "Fe–Fe", "distance_Å": 3.43, "neighbours": 6, "J_meV": -10.2}, {"pair": "Fe–Fe", "distance_Å": 5.93, "neighbours": 12, "J_meV": 2.3}, {"pair": "Fe–Fe", "distance_Å": 6.85, "neighbours": 6, "J_meV": -2.4}, {"pair": "Fe–Fe", "distance_Å": 6.85, "neighbours": 6, "J_meV": 0.1}, {"pair": "Fe–Fe", "distance_Å": 7.66, "neighbours": 12, "J_meV": 0.37}, {"pair": "Fe–Fe", "distance_Å": 9.07, "neighbours": 24, "J_meV": 0.15}, {"pair": "Fe–Fe", "distance_Å": 10.28, "neighbours": 6, "J_meV": -1.5}, {"pair": "Fe–Fe", "distance_Å": 10.28, "neighbours": 12, "J_meV": 0.3}]}, "ground_state": {"method": "r²SCAN+U", "program": "dft", "energy_above_hull_meV_per_atom": 96, "magnetic_order": "ferromagnetic"}, "notes_on_the_results": {"notes": ["An oxide or a halide without a gap is often a false metal, whose couplings can be far from the real crystal's.", "In this calculation it is a metal. The moment on O2 (0.13 μB) counts as induced, and not as a spin. Induced moments are by Hirshfeld's partitioning.", "All of one atom's couplings add up to: Fe −47.4 meV. The model fades them out between 12 and 24 Å, and each sum is of the faded ones, though the chief couplings are given whole.", "Cooled in UppASD, the model ends in another collinear order, 41 meV per spin below this order. In that state the Fe–Fe pairs at 3.43 Å that are parallel in this order have a mean cosine of −0.33, and the Fe–Fe pairs at 6.85 Å that are parallel in this order have a mean cosine of −0.33.", "In a classical Monte Carlo (UppASD) the cooled state orders at 54 K, against 134 K in mean field. Since that state isn't the collinear order that was calculated, neither of its temperatures is given as a value. Couplings from small turns may not hold so far from the calculated order, so they suggest only that turning some spins would lower it.", "The response is on a k-mesh of 432 points, with a smearing of 0.1 eV.", "A metal's distant couplings converge slowly. In our test on 142 metals of up to 16 atoms, by the force theorem, a k-mesh 1.5 times as fine, with the couplings faded out by 36 Å, changed the mean-field temperature by a median 1%. It changed those stiffnesses and magnon speeds that we would give as values by a median 3%, and one in ten by over 14%, and it reversed the order's stability against small turns in 9 of the metals.", "The remaining notes are on the crystal's structure and ground state.", "The Fe ions lie on a symmetry axis and, by a rough count from the net moment, may have their d level partly filled, and no run started from a Jahn–Teller distortion that alternates from ion to ion. So r²SCAN+U could have missed a gap that needs such a distortion, or an order of the orbitals or charges.", "The crystal comes out as a metal with its U, which suits insulators: a U favours moments, and an order of charges or orbitals that would open a gap can be missed."]}, "run_times": {"this_property": ["r²SCAN single point (22 atoms, 4×4×4 k-mesh, spin-polarised, light settings): 17 s on 4 vCPUs (AMD EPYC).", "r²SCAN single point with exchange couplings (22 atoms, 432 k-points, spin-polarised): 7.1 min on 8 vCPUs (Intel Xeon).", "UppASD, classical Heisenberg Monte Carlo temperature scan with the model's ground state (4 spins and 2,104 couplings per cell, supercells of some thousands of spins): 7.6 min on 2 vCPUs (AMD EPYC).", "Together these used 73 vCPU-minutes."]}}